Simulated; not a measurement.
{"formula": "LiAgZn2F8", "space_group": "Cmmm", "property": "refractive index and optical absorption", "method": {"name": "r²SCAN by independent particles, moved to HSE06's gap, without excitons, local fields, phonons or spin–orbit coupling", "program": "dft", "known_error": "In our tests on 54 crystals with direct gaps over 1.2 eV, it missed the refractive index measured below the gap by 3% on average, while Abbe numbers were about a quarter too high, and absorption near the edge was often only half the measured."}, "notes": ["The onsets share the error of HSE06's gap. In our one test on a compound with trivalent Cu, Ag or Au, the mixed-valent AgO, HSE06's gap was a few tenths of an eV narrower than the measured one, though it often overstates other metals' gaps between d levels.", "Coordinates of k are in the reciprocal axes of the conventional cell."], "caution": "Some of these results are doubtful; see the notes after them.", "structure": {"cell": {"a": 6.814, "b": 7.24, "c": 6.011}, "sites": [["Li", "2a", 0, 0, 0], ["Ag", "2d", 0, 0, 0.5], ["Zn", "4l", 0, 0.5, 0.245], ["F", "4i", 0, 0.3159, 0], ["F", "4j", 0, 0.3266, 0.5], ["F", "8o", 0.1908, 0, 0.2547]], "relaxed_in": "r²SCAN", "starting_structure": "a calculated one from the Alexandria database"}, "values": {"refractive_index_at_long_wavelengths": 1.77, "electronic_permittivity": 3.12, "refractive_index_at_589_nm": 1.9, "refractive_index_at_589_nm_by_polarisation": {"along a": 2.15, "along b": 1.48, "along c": 2.0}, "birefringence_at_long_wavelengths": 0.471, "birefringence_at_589_nm": 0.667, "abbe_number": null, "onset_of_direct_absorption_at_1_per_μm_eV": 2.31, "onset_above_band_gap_eV": 0.67, "onset_of_direct_absorption_at_10_per_μm_eV": 3.22, "direct_absorption_at_589_nm_per_μm": 0.35, "efficiency_of_an_ideal_solar_cell_0.5_μm_thick_by_direct_absorption_percent": 12.9}, "ground_state": {"method": "r²SCAN", "program": "dft", "energy_above_hull_meV_per_atom": 54, "magnetic_order": "none"}, "notes_on_the_results": {"notes": ["Every transition is moved up by 1.46 eV, which makes the least direct gap 1.66 eV, as in HSE06. The band gap in HSE06 is 1.64 eV, and without phonons nothing is absorbed between the two.", "The transition across r²SCAN's least direct gap, at a point near k = (0, 0.46, 0.5), is forbidden or nearly so: its Kane energy 2|p|²/m is under 0.01 eV. No transition at that point up to 3.0 eV higher has a mean Kane energy of 1 eV.", "Direct absorption that is under 1 per μm, but can still matter in a thick piece, begins at the least direct gap of 1.66 eV.", "Some polarisation reaches 1 per μm at 2.28 eV, but from 2.53 to 2.69 eV none does, and only at 3.21 eV do they all. By axis, it is first reached at 2.28 eV along a, 3.21 eV along b and 2.32 eV along c. In between, the strongest absorption falls back to 0.83 per μm, at 2.62 eV.", "Up to 9 eV, the mean ε₂, smoothed by 0.1 eV, has peaks of 8.3 at 3.4 eV, 2.1 at 5.1 eV, 2.1 at 5.5 eV and 1.2 at 6.8 eV.", "Light of 589 nm lies above the direct gap, so the index there is the real part of a complex one, which we haven't tested and which can change fast with the wavelength. The mean index rises by 0.1355 from 656 to 486 nm, for an Abbe number of 6.6, which doesn't count, since the crystal absorbs at or near those wavelengths.", "Sunlight (AM1.5G) offers 24.3 mA/cm² above the band gap of 1.64 eV, of which a film 500 nm thick on a mirror, with no reflection at its front, absorbs 10.6. With only the radiative loss of a perfect absorber with that gap, a film's efficiency would be 12.9%. That is as uncertain as the absorption near the edge.", "The shift exceeds the gap that it corrects, so the strength of the absorption near the edge is uncertain.", "A weaker band lies below the main absorption, and the onset at 1 per μm may be either's.", "In hindsight, the test on AgO probably shows no error of HSE06's.", "The remaining notes are on the crystal's structure and ground state.", "In r²SCAN, a gap as narrow as this crystal's is often half the real one, or less."]}, "run_times": {"this_property": ["HSE06 single point with band energies (12 atoms, 108 k-points, bands at 7 k-points): 28 s on 16 vCPUs (Intel Xeon).", "r²SCAN single point with independent-particle optics (12 atoms, 200 k-points, 100-point k-mesh for the optics, 85 bands, k·p interpolation between the k-points): 83 s on 4 vCPUs (Intel Xeon).", "r²SCAN single point with independent-particle optics (12 atoms, 200 k-points, 1 k-point for the optics, 15 empty bands): 32 s on 4 vCPUs (Intel Xeon).", "Together these used 15 vCPU-minutes."]}}